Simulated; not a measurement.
{"formula": "Sc2RuAu", "space_group": "P4/mmm", "property": "Bader charges", "method": {"name": "r²SCAN, with Bader's analysis of the density", "program": "our DFT code", "known_error": "In our tests on over 100 crystals, our DFT code's and VASP's mean charges of an element differed by 0.01 e in the median, and by about 0.3 e at most, in perchlorates, where our DFT code's match a calculation with all the electrons."}, "notes": ["A Bader charge is not an oxidation state: in a salt it's usually smaller, and in an alloy it also counts how the atoms share the space.", "Our own script averages the atoms' charges, and gives any maximum of the density on a bond between two like atoms of a non-metal or metalloid to those atoms.", "Electrons between the atoms, as in an electride, count as an atom's unless the density has a maximum there.", "The values leave out spin–orbit coupling."], "structure": {"cell": {"a": 3.27, "c": 6.651}, "sites": [["Sc", "2g", 0, 0, 0.2302], ["Ru", "1c", 0.5, 0.5, 0], ["Au", "1d", 0.5, 0.5, 0.5]], "relaxed_in": "r²SCAN", "starting_structure": "a calculated one from the Alexandria database"}, "values": {"mean_charges_e": {"Sc": 1.56, "Ru": -1.69, "Au": -1.43}, "mean_basin_volumes_Å3": {"Sc": 10.5, "Ru": 24.1, "Au": 26.1}}, "ground_state": {"method": "r²SCAN", "program": "our DFT code", "energy_above_hull_meV_per_atom": 0, "magnetic_order": "none"}, "run_times": {"this_property": ["Our DFT code, r²SCAN single point with Bader charges (4 atoms, 2,800 k-points): 16 s on 4 vCPUs (AMD EPYC)."]}}